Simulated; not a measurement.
{"formula": "TbFe4Al8", "space_group": "I4/mmm", "property": "magnetic ground state among collinear orders", "method": {"name": "r²SCAN", "program": "our DFT code", "known_error": "On metals of V to Ni other than oxides and halides in our tests, it told rightly whether a magnet has a net moment or is an antiferromagnet in 82 of 96, made strong magnets' net moments 14% too large on average, and gave moments to 13 of 22 that have no magnetic order. Its competing phases and elements may have used one too. Put on one zero, their energies agreed within 0.13 meV per atom in nine of ten, but about one magnetic run in fifty ended in another state."}, "notes": ["The moments are spins alone, and a site's is that within a sphere whose radius is about 0.4 of its atom's shortest bond.", "A label such as Al1 counts that element's sites, in the structure's order.", "Moments that are too large can reverse the polarisation's sign, as they do in iron.", "Tb is calculated as trivalent, with its 4f electrons held in the core, so their moment and levels are left out. Its PAW file is pslibrary's, regenerated with an added f projector that was set by agreement with VASP.", "In our tests r²SCAN made most magnetic metals' net moments too large, a few by over half. A weak moment can be several times too large, and even a large one may not be real."], "caution": "Some of these results are doubtful; see the notes after them.", "values": {"magnetic_order_without_4f_moments": "ferromagnetic", "kind_of_order_is_decided_in_this_method": true, "net_moment_without_4f_moments_μB_per_formula_unit": 7.07, "magnetisation_without_4f_moments_T": 0.43, "site_moments_without_4f_moments_μB": {"Tb": -0.1, "Fe": 2.01, "Al1": -0.04, "Al2": -0.05}, "spin_polarisation_at_fermi_level_percent_without_4f_moments": -45, "list_of_orders": [{"order": "parallel spins", "energy_meV_per_magnetic_atom": 0}, {"order": "spins opposed in none of the Fe–Fe pairs at 2.50 Å and half at 4.36 Å", "energy_meV_per_magnetic_atom": 5.3}, {"order": "spins opposed in none of the Fe–Fe pairs at 2.50 Å and all at 4.36 Å", "energy_meV_per_magnetic_atom": 5.9}, {"order": "spins opposed in half of the Fe–Fe pairs at 2.50 Å and half at 4.36 Å", "energy_meV_per_magnetic_atom": 103}, {"order": "spins opposed in all of the Fe–Fe pairs at 2.50 Å and all at 4.36 Å", "energy_meV_per_magnetic_atom": 262}]}, "structure": {"cell": {"a": 8.724, "c": 4.994}, "sites": [["Tb", "2a", 0, 0, 0], ["Fe", "8f", 0.25, 0.25, 0.25], ["Al", "8i", 0.3417, 0, 0], ["Al", "8j", 0.2776, 0.5, 0]], "relaxed_in": "r²SCAN", "starting_structure": "a calculated one from the Materials Project"}, "ground_state": {"method": "r²SCAN", "program": "our DFT code", "energy_above_hull_meV_per_atom": 0}, "notes_on_the_results": {"notes": ["By their coarse meshes of k-points, the list's energies can be several meV off.", "The polarisation is averaged over about 0.1 eV, and is negative since it favours the minority spin.", "This is the lowest state found from 15 collinear starts. The list's distances and energies, per Fe, are from rougher runs with fewer k-points, on the structure relaxed from parallel spins. With the two compared states relaxed and with the full k-points, the best other state lies 7.9 meV per Fe higher. The list leaves out further states, from +108 up."]}}